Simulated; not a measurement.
{"formula": "Ca2GeO4", "space_group": "Pnma", "property": "point defect", "of": {"defect": "Fe on Ge's site"}, "method": {"name": "r²SCAN supercell at one k-point, searched from several starting structures in PBEsol, corrected for its size, and set against HSE06's band edges", "program": "VASP 6.6.1, with our DFT code for the band edges and the permittivity, and pydefect 0.10.1 for the correction", "known_error": "Twenty-nine levels of Ti to Cu, nearly all in tetrahedral semiconductors, were 0.2 eV from measured ones on average, but both in gaps of over 3.5 eV were 0.8 too high; formation energies were 0.5 eV off for Schottky and Frenkel pairs, nearly all in halides, and a like calculation of neutral oxygen vacancies was 0.8 eV off."}, "notes": ["Charges from +2 to −4 were calculated, in a supercell of 112 atoms whose images lie 12.5 Å apart. There, at one mean-value k-point, away from Γ, VASP relaxed 48 defect structures with PBEsol, and then, with r²SCAN, the best at each charge that the defect held. A relaxation stops, often at its first step in the second functional, once it is predicted to gain under 4 meV more in the first or 8 meV in the second, and that gain is counted. One that runs out of steps may have up to 50 meV left. The size correction (after Kumagai and Oba) uses a static permittivity of 7.6 to 8.1 by axis.", "Only the nearest neighbours are listed, so longer bonds may be left out.", "The remaining notes are on the crystal's structure and ground state.", "The gap in r²SCAN is typically 20 to 30% too narrow, by our tests."], "caution": "Some of these results are doubtful; see the notes after them.", "values": {"stable_charges": null, "transition_levels": null, "formation_energy_with_fermi_level_at_valence_band_top_eV": null, "formation_energy_with_fermi_level_in_mid_gap_eV": null}, "structure": {"cell": {"a": 11.388, "b": 6.778, "c": 5.238}, "sites": [["Ca", "4a", 0, 0, 0], ["Ca", "4c", 0.2204, 0.25, 0.4922], ["Ge", "4c", 0.4039, 0.25, 0.9303], ["O", "4c", 0.0461, 0.25, 0.7124], ["O", "4c", 0.4072, 0.25, 0.2634], ["O", "8d", 0.1637, 0.5438, 0.2837]], "relaxed_in": "r²SCAN", "starting_structure": "a measured one from the Crystallography Open Database"}, "ground_state": {"method": "r²SCAN", "program": "our DFT code", "energy_above_hull_meV_per_atom": 0, "magnetic_order": "none"}, "notes_on_the_results": {"notes": ["The band edges are HSE06's, by our DFT code, 5.5 eV apart. Aligned by the mean electrostatic potential, HSE06's valence-band top lies 0.79 eV below r²SCAN's, and its conduction-band bottom 0.34 eV above r²SCAN's, whose gap is 4.33 eV with the supercell's settings. Unless it is said below, a deep level stays put while those edges move, so its depth changes by that edge's shift.", "The defect's levels aren't settled, since at a charge of +2 a run didn't finish or didn't settle.", "The study goes on without counting those runs of the defect, so none of the numbers below is settled. As the Fermi level rises through the gap, the defect's charge goes from +2 to +1, then 0, then −1. (+2/+1) lies 0.68 eV above the valence-band top and 4.78 eV below the conduction-band bottom. (+1/0) lies 1.88 eV above the valence-band top and 3.58 eV below the conduction-band bottom. (0/−1) lies 2.71 eV above the valence-band top and 2.75 eV below the conduction-band bottom.", "At a charge of −1, with five unpaired electrons and 83% of the atoms' spin on one Fe, it has 4 O at 1.85 to 1.90 Å, where Ge had 4 O at 1.74 to 1.78 Å. At a charge of 0, with four unpaired electrons and 84% of the atoms' spin on one Fe, it has 4 O at 1.76 to 1.87 Å, where Ge had 4 O at 1.74 to 1.78 Å. At a charge of +1, with three unpaired electrons and 81% of the atoms' spin on one Fe, it has 4 O at 1.72 Å, where Ge had 4 O at 1.74 to 1.78 Å. At a charge of +2, with two unpaired electrons and 74% of the atoms' spin on one Fe, it has 4 O at 1.66 Å, where Ge had 4 O at 1.74 to 1.78 Å.", "Formation energy, not settled: 0.47 eV with the Fermi level in mid-gap (−2.07 eV at the valence-band top and −2.26 eV at the conduction-band bottom), under the conditions of growth that favour the defect most, with chemical potentials, counted from the elements at 0 K, of −2.81 eV for Fe and −4.55 eV for Ge, in equilibrium with O₂ gas at 1000 K and 1 bar, solid CaO from the Materials Project and solid Ca₂Fe₂O₅ from the Materials Project. Where the energy is below zero, the defect would form until it had moved the Fermi level.", "At a charge of 0 the defect can capture an electron from the conduction-band bottom, which frees 2.75 eV. Its luminescence isn't settled, since its levels aren't, so these numbers are only for information. The atoms then move, by 1.6 amu^½ Å in mass-weighted distance, and give 1.18 eV to phonons, so the emission peaks at 1.57 eV. Of that relaxation, 0.34 eV is the correction for the cell's size, mostly for the ions' polarisation beyond it. The motion and its forces are only those within the cell. By the forces that set off that motion, the phonons' mean energy is 80 meV, and so the Huang–Rhys factor is 15. That makes the band 0.72 eV wide at half its height in the cold, and 0.76 eV at 300 K. The two states' parabolas cross 0.53 eV up, which is the classical barrier to capture without light. Any error in HSE06's gap passes into these energies.", "At a charge of +2 at least one starting structure didn't settle, or rearranged the whole cell, and is left out. Where Fe has a partly filled d or f shell, its levels are less sure, since r²SCAN misplaces such a shell.", "The remaining notes are on the crystal's structure and ground state.", "Learned potentials relaxed some other structures of this formula and put them higher, and DFT didn't calculate them, so one may still be lower."]}, "run_times": {"this_property": ["Our DFT code, r²SCAN single point (28 atoms, 24 k-points): 15 s on 4 vCPUs (AMD EPYC).", "Our DFT code, HSE06 single point with band energies (28 atoms, 18 k-points, bands at 6 k-points): 3.6 min on 16 vCPUs (AMD EPYC).", "Our DFT code, r²SCAN single point with band energies (28 atoms, 64 k-points, bands at 4 k-points): 23 s on 16 vCPUs (AMD EPYC).", "Our DFT code, r²SCAN DFPT Γ-point phonons, permittivity and Born charges with their ground state (28 atoms, 24 k-points, further k-points of its own for the field's response): 71 s on 16 vCPUs (AMD EPYC).", "pydefect, finite-size charge corrections, 44 runs: 2 to 3 s each on 4 vCPUs, summing to 1.9 min.", "Its runs, timed or not, include those on the perfect crystal, and any on an element, but not those behind its hull of competing phases."]}}